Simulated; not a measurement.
{"formula": "Al2CO", "space_group": "R-3m", "property": "Seebeck coefficient against doping and temperature", "of": {"carriers": "electrons"}, "method": {"name": "Boltzmann equation at a constant relaxation time, on r²SCAN's bands with spin–orbit coupling", "program": "The DFT code and BoltzTraP2 26.3.1", "known_error": "In our only tests with gaps over 1 eV in r²SCAN, on three oxides and TiCoSb, whose gaps reach 2.2 eV, it fell short of all 14 measured coefficients, typically by a third. Our checks add no k-points between the lines that a note describes, so a value can occasionally be off by several times what they show, above all where many bands cross near an edge, as in a supercell."}, "notes": ["Each mass is that of one parabolic band with as many electrons and the same conductivity or Seebeck coefficient.", "The values without an axis are for grains of all orientations side by side.", "While one sign of carrier conducts, the coefficient depends on how the relaxation time changes with energy, and not on its length. The second set of values has scattering in proportion to the density of states, which in doped crystals missed measurements by more, nearly always falling short, and sometimes had the wrong sign.", "The highest power factor is sought among the dopings of 10¹⁷ to 10²¹ per cm³ that give the coefficient the carriers' own sign, and leave the Fermi level within 0.5 eV of the gap.", "Doping only moves the Fermi level in the static crystal's bands, which is crude at 10²¹ per cm³. Phonon drag and polarons are left out, and whether the crystal can be so doped or so heated isn't calculated.", "The remaining notes are on the crystal's structure and ground state.", "The gap in r²SCAN is typically 20 to 30% too narrow, by our tests."], "caution": "Some of these results are doubtful; see the notes after them.", "structure": {"cell": {"a": 3.063, "c": 29.256}, "sites": [["Al", "3a", 0, 0, 0], ["Al", "3b", 0, 0, 0.5], ["Al", "6c", 0, 0, 0.2374], ["C", "6c", 0, 0, 0.1225], ["O", "6c", 0, 0, 0.3019]], "relaxed_in": "r²SCAN", "starting_structure": "a calculated one from the Alexandria database"}, "values": {"net_doping_per_cm3": [1e+18, 1e+19, 1e+20, 1e+21], "seebeck_coefficient_microvolt_per_K": {"300 K": [-348, -164, -46, null], "600 K": [-439, -246, -89, null], "900 K": [-492, -298, -125, null]}, "seebeck_coefficient_with_scattering_by_density_of_states_microvolt_per_K": {"300 K": [-303, -125, -26, null], "600 K": [-390, -200, -55, null], "900 K": [-441, -247, -83, null]}, "seebeck_coefficient_by_axis_microvolt_per_K": {"a": {"300 K": [-349, -165, -47, null], "600 K": [-440, -247, -91, null], "900 K": [-493, -300, -127, null]}, "c": {"300 K": [-348, -164, -46, null], "600 K": [-438, -245, -87, null], "900 K": [-491, -296, -122, null]}}, "conductivity_over_relaxation_time_1e18_per_ohm_m_s": {"300 K": [0.089, 0.87, 8.0, null], "600 K": [0.085, 0.84, 7.8, null], "900 K": [0.082, 0.81, 7.6, null]}, "conductivity_over_relaxation_time_by_axis_1e18_per_ohm_m_s": {"a": {"300 K": [0.07, 0.69, 6.4, null], "600 K": [0.067, 0.67, 6.3, null], "900 K": [0.065, 0.65, 6.2, null]}, "c": {"300 K": [0.13, 1.2, 11, null], "600 K": [0.12, 1.2, 11, null], "900 K": [0.12, 1.1, 11, null]}}, "undoped_seebeck_coefficient_microvolt_per_K": {"600 K": -519, "900 K": -334}, "undoped_seebeck_coefficient_with_scattering_by_density_of_states_microvolt_per_K": {"600 K": -994, "900 K": -666}, "undoped_seebeck_coefficient_by_axis_microvolt_per_K": {"a": {"600 K": -198, "900 K": -101}, "c": {"600 K": -1089, "900 K": -760}}, "undoped_conductivity_over_relaxation_time_1e18_per_ohm_m_s": {"600 K": 5.8e-05, "900 K": 0.0047}, "undoped_conductivity_over_relaxation_time_by_axis_1e18_per_ohm_m_s": {"a": {"600 K": 5.5e-05, "900 K": 0.0046}, "c": {"600 K": 6.2e-05, "900 K": 0.005}}, "undoped_carriers_of_each_sign_per_cm3": {"600 K": 520000000000000.0, "900 K": 4.4e+16}, "fermi_level_above_the_conduction_band_bottom_eV": {"300 K": [-0.04, 0.04, 0.23, null], "600 K": [-0.13, 0.0, 0.22, null], "900 K": [-0.25, -0.06, 0.2, null]}, "conductivity_mass_in_electron_masses": {"300 K": [0.32, 0.32, 0.35, null], "600 K": [0.33, 0.33, 0.36, null], "900 K": [0.34, 0.35, 0.37, null]}, "seebeck_mass_in_electron_masses": {"300 K": [0.32, 0.32, 0.34, null], "600 K": [0.33, 0.33, 0.34, null], "900 K": [0.33, 0.33, 0.34, null]}, "highest_power_factor_over_relaxation_time_1e10_W_per_m_K2_s": {"300 K": 2.4, "600 K": 6.7, "900 K": 12}, "doping_at_that_power_factor_per_cm3": {"300 K": 2e+19, "600 K": 4e+19, "900 K": 8e+19}, "seebeck_coefficient_at_that_power_factor_microvolt_per_K": {"300 K": -130, "600 K": -135, "900 K": -137}, "gap_of_these_bands_eV": 1.21}, "ground_state": {"method": "r²SCAN", "program": "dft", "energy_above_hull_meV_per_atom": 85, "magnetic_order": "none"}, "notes_on_the_results": {"notes": ["The bands have a gap of 1.21 eV, against a gap of 1.21 eV without spin–orbit coupling.", "Within 0.3 eV of their bottom, the conduction bands have minima at Γ (one valley).", "The sums count the calculated bands' states within 1.2 eV of the band edges, with BoltzTraP2's limit on the Fermi function's argument (fd._FD_XMAX) set to 60. For the second set, our script finds the mean squared velocity at each energy in bins of 0.005 meV, on up to eight randomly shifted k-meshes.", "BoltzTraP2 interpolated the bands from 223 k-points that symmetry leaves distinct, and misses further points near the edges by about 1 meV. The crystal's lattice planes lie up to 9.8 Å apart, so each k-point near a band edge was put on a line of 12 across the zone, at right angles to those planes. As a check, the sums were repeated with lines of half as many, and with a Fourier series that is smoother from one line to the next, each time with other random shifts. That changes the given tables of Seebeck coefficients and conductivities by 1% or less, with a coefficient's size taken as at least 86 μV/K and at most 500.", "The undoped values hang on the gap, and the coefficient above all on the assumption that electrons and holes have the same relaxation time. At 600 and 900 K they hold only for a perfect crystal, since a real one's defects can outnumber so few carriers. At 300 K so few carriers cross the gap that they aren't given.", "A null Seebeck coefficient at one doping is where the Fermi level would lie over 0.5 eV beyond the gap, which wasn't calculated."]}, "run_times": {"this_property": ["r²SCAN+SOC single point with band energies, 3 runs (8 atoms, 128 k-points): from 4 s (bands at 49 k-points) to 6 s (bands at 57 k-points) on 16 vCPUs (AMD EPYC), summing to 16 s.", "r²SCAN+SOC single point with band energies (8 atoms, 128 k-points, bands at 75 k-points): 12 s on 4 vCPUs (Intel Xeon).", "BoltzTraP2, band interpolation and Boltzmann transport, 3 runs (8 atoms, 5 bands): from 9 s (223 irreducible k-points) to 11 s (178 irreducible k-points) on 4 vCPUs (AMD EPYC), summing to 29 s.", "BoltzTraP2, band interpolation and search for valleys (8 atoms, 5 bands, 154 irreducible k-points): 4 s on 4 vCPUs (Intel Xeon).", "Together these used 7.3 vCPU-minutes."]}}